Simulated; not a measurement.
{"material": "amorphous Zr₅₇Mg₂₉La₁₄ oxide", "nominal_atomic_percent": {"La": 5.3, "Mg": 10.98, "O": 62.12, "Zr": 21.59}, "how_its_cells_were_made": "The learned potential PET-MAD-S 1.6 cooled 6 melts of about 100 atoms (starting temperature 3600 to 4200 K) at 80 to 93 K/ps, with its pressure corrected to DFT's, to 45% of their starting temperature, and then to 300 K in a few ps. VASP, in r²SCAN+rVV10 without spin, then relaxed each glass's atoms and volume at 0 K. Springs kept the hot anions from pairing. So fast a quench leaves more disorder than a real glass has, and the composition may really crystallise or unmix.", "cell": "Number 1 of 6. One cell's values scatter about the glass's.", "atoms_in_the_cell": {"La": 6, "Mg": 11, "O": 64, "Zr": 22}, "structure": {"method": "A learned potential's quench, last relaxed in r²SCAN+rVV10 by our DFT code.", "cubic_cell_side_angstrom": 11.026, "positions_angstrom": {"La": [[0.45, 1.08, 0.73], [5.55, 6.25, 1.3], [1.31, 4.66, 6.01], [3.06, 4.65, 9.86], [6.27, 1.68, 4.68], [8.07, 9.72, 6.61]], "Mg": [[5.62, 1.22, 8.43], [4.67, 4.09, 6.88], [1.15, 10.87, 5.26], [4.04, 8.9, 1.2], [0.16, 7.01, 8.44], [6.12, 2.94, 0.14], [6.23, 9.28, 9.83], [5.93, 9.46, 3.81], [8.83, 5.94, 6.89], [0.19, 2.66, 3.5], [6.8, 6.17, 5.23]], "O": [[0.05, 6.93, 3.22], [7.88, 10.37, 0.05], [4.97, 8.69, 8.12], [10.01, 5.02, 0.1], [4.32, 9.77, 10.4], [5.74, 4.72, 8.47], [7.36, 4.66, 0.47], [8.68, 5.03, 8.7], [9.58, 0.03, 7.94], [7.15, 2.21, 1.85], [3.19, 7.88, 2.74], [6.58, 7.21, 9.88], [3.54, 6.54, 8.43], [0.99, 0.77, 7.07], [9.18, 8.73, 4.06], [9.47, 2.18, 10.78], [2.8, 1.89, 1.38], [9.55, 7.55, 9.46], [7.53, 4.61, 6.15], [3.08, 10.78, 5.01], [7.09, 2.19, 9.41], [1.09, 0.9, 3.49], [5.52, 0.97, 0.27], [8.8, 7.44, 1.0], [1.05, 8.44, 9.53], [5.75, 2.52, 6.86], [6.99, 10.66, 8.57], [10.78, 6.16, 6.74], [9.63, 1.51, 2.6], [5.11, 0.17, 3.06], [9.32, 4.93, 2.66], [2.41, 9.35, 7.52], [4.03, 0.53, 7.57], [4.61, 4.13, 0.74], [6.08, 10.54, 5.69], [5.91, 9.1, 1.74], [2.07, 4.9, 0.92], [0.84, 5.22, 8.93], [1.18, 2.67, 9.65], [7.25, 7.33, 6.9], [10.75, 9.84, 1.72], [6.78, 6.79, 3.37], [10.07, 0.01, 5.3], [4.89, 5.84, 5.97], [3.89, 2.52, 3.81], [2.0, 0.18, 9.66], [9.04, 6.51, 5.02], [0.03, 3.25, 1.6], [1.9, 6.85, 5.25], [2.61, 10.28, 1.58], [0.74, 9.27, 4.24], [3.8, 7.29, 11.01], [9.58, 2.77, 8.13], [1.49, 4.35, 3.45], [4.28, 5.38, 3.16], [7.69, 10.76, 3.4], [4.74, 8.43, 5.02], [10.68, 8.8, 6.98], [10.43, 10.48, 10.16], [3.97, 2.16, 9.6], [10.89, 3.0, 5.38], [8.07, 1.76, 6.23], [0.66, 7.42, 0.89], [2.86, 3.53, 7.36]], "Zr": [[3.14, 0.72, 3.22], [7.48, 3.4, 7.68], [1.33, 8.58, 2.46], [10.01, 1.65, 6.51], [10.58, 3.85, 9.56], [0.34, 5.33, 1.82], [10.83, 7.64, 5.24], [8.3, 6.13, 10.36], [5.63, 6.69, 7.98], [6.72, 0.02, 1.6], [8.88, 3.27, 1.48], [8.75, 6.92, 3.07], [8.53, 0.62, 9.61], [0.51, 10.1, 8.34], [9.75, 10.64, 3.4], [10.29, 8.58, 0.01], [3.6, 0.62, 10.94], [3.18, 8.33, 9.31], [4.15, 9.87, 6.48], [3.24, 3.86, 2.32], [3.71, 6.84, 4.48], [2.5, 1.7, 8.21]]}}, "density": {"method": "The volume that VASP's r²SCAN+rVV10 gave after the learned potential's quench.", "known_error": "It was 4% from the measured density (root mean square) in 45 oxide glasses and dense films.", "g_per_cm3": 5.12}, "thermal_conductivity": {"method": "Calculated by the harmonic theory of Allen and Feldman, in r²SCAN+rVV10 without spin, by our plane-wave PAW DFT code. That relaxed the cell's atoms again at its volume, to 0.003 eV/Å, and found its force constants by perturbation theory, at 500 eV and Γ. They were interpolated to 4×4×4 wavevectors, with the long-ranged forces of the Born charges. A mode's diffusivity sums its couplings to the others by the heat flux, and we gave that sum's delta function a Gaussian's standard deviation of 1.1 meV, which is four spacings of the lower half of the modes. The modes have Bose–Einstein statistics, and the structure is frozen at every temperature. Anharmonicity, the long free paths of sound waves, any electrons' heat and a film's interfaces are left out.", "known_error": "It usually reads low, and it failed its check on films. For about 55 bulk oxide glasses at room temperature, it gave a median 0.8 of the measured value, and 0.65 to 1.1 for eight in ten. About a quarter of those were measured as diffusivities, which we multiplied by our own heat capacities. For 19 oxide and nitride films the median was 0.8 too, but that range was 0.5 to 1.6, and it predicted the changes between one laboratory's films no better than assuming none. In–Zn and In–Ga–Zn oxides read 0.45 to 0.75, and no oxide of Hf or Zr could be checked. Other temperatures are nearly unchecked, and the cold values can be much lower still, as Si₃N₄'s was at 100 K.", "at_300_k_w_per_m_k": 0.957, "along_x_y_and_z_at_300_k_w_per_m_k": [0.939, 0.99, 0.943], "by_temperature_w_per_m_k": {"100 K": 0.462, "150 K": 0.661, "200 K": 0.799, "250 K": 0.893, "300 K": 0.957, "400 K": 1.03, "500 K": 1.08, "600 K": 1.1}}, "dielectric_response": {"method": "Perturbation theory in r²SCAN+rVV10 by our DFT code, on a shifted 2×2×2 mesh, with the ions' part from the harmonic modes at Γ. One soft mode can dominate that part in a cell.", "known_error": "These weren't themselves checked against measurements. In 356 oxide cells both constants were a median 2% above those of a method in VASP, whose static constant erred by about 25% against measured oxides. That one was 1.6 to 1.8 times too high for five of nine films with much La or Zr, and only 0.4 to 0.6 of the four highest measured constants, those of Nb₂O₅, SrTa₂O₆, LaLuO₃ and a bismuth borate.", "electronic_dielectric_constant": 4.2, "static_dielectric_constant": 22.2, "mean_born_charges_e": {"La": 4.19, "Mg": 2.11, "O": -2.49, "Zr": 5.03}}, "run_times": ["r²SCAN+rVV10 relaxation, perturbation theory with a field and Allen–Feldman sums in our DFT code (103 atoms): 614 s on 16 vCPUs (AMD EPYC)."]}